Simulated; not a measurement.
{"formula": "TlHfPS5", "space_group": "P-1", "property": "refractive index and optical absorption", "method": {"name": "r²SCAN+rVV10 by independent particles, moved to HSE06's gap, without excitons, local fields, phonons or spin–orbit coupling", "program": "dft", "known_error": "In our tests on 54 crystals with direct gaps over 1.2 eV, it missed the refractive index measured below the gap by 3% on average, while Abbe numbers were about a quarter too high, and absorption near the edge was often only half the measured."}, "notes": ["If p, d or f levels of Tl form a band edge, spin–orbit coupling mixes them, which can brighten a weak or forbidden transition, though not one that parity forbids, and can shrink the spread between polarisations.", "The onsets share the error of HSE06's gap. In our tests on 150 semiconductors to which it gave 1 to 4 eV, HSE06 missed the measured gap by 0.3 eV on average, and was up to about 1 eV too narrow in ionic ones.", "Coordinates of k are in the reciprocal axes of the conventional cell.", "The remaining notes are on the crystal's structure and ground state.", "The gap in r²SCAN+rVV10 is typically 20 to 30% too narrow, by our tests."], "values": {"refractive_index_at_long_wavelengths": 2.42, "electronic_permittivity": 5.87, "refractive_index_at_589_nm": 2.57, "refractive_index_at_589_nm_by_polarisation": {"at 9° from a": 2.47, "at 17° from c": 2.6, "nearly perpendicular to the ac plane": 2.65}, "birefringence_at_long_wavelengths": 0.132, "birefringence_at_589_nm": 0.181, "abbe_number": 12, "onset_of_direct_absorption_at_1_per_μm_eV": 3.05, "onset_above_band_gap_eV": 0.36, "onset_of_direct_absorption_at_10_per_μm_eV": 3.34, "direct_absorption_at_589_nm_per_μm": 0, "efficiency_of_an_ideal_solar_cell_0.5_μm_thick_by_direct_absorption_percent": 3.7}, "structure": {"cell": {"a": 6.23, "b": 7.336, "c": 9.195, "alpha": 106.44, "beta": 97.68, "gamma": 91.37}, "sites": [["Tl", "2i", 0.2262, 0.1876, 0.4486], ["Hf", "2i", 0.005, 0.7727, 0.0025], ["P", "2i", 0.2258, 0.5997, 0.2764], ["S", "2i", 0.1038, 0.4387, 0.8194], ["S", "2i", 0.176, 0.9556, 0.8631], ["S", "2i", 0.2668, 0.6739, 0.5027], ["S", "2i", 0.3556, 0.799, 0.1883], ["S", "2i", 0.3501, 0.3436, 0.1773]], "relaxed_in": "r²SCAN+rVV10", "starting_structure": "a guess, made by putting other elements into another crystal's structure, and relaxing or resizing it with learned potentials"}, "ground_state": {"method": "r²SCAN+rVV10", "program": "dft", "energy_above_hull_meV_per_atom": 0, "magnetic_order": "none"}, "notes_on_the_results": {"notes": ["Every transition is moved up by 0.63 eV, which makes the least direct gap 2.91 eV, as in HSE06. The band gap in HSE06 is 2.70 eV, and without phonons nothing is absorbed between the two.", "The transition across r²SCAN+rVV10's least direct gap, at the zone-boundary point k = (0, 0, 0.5), is forbidden or nearly so: its Kane energy 2|p|²/m is under 0.01 eV. The first transition at that point whose mean Kane energy is 1 eV or more lies 0.55 eV higher.", "Some polarisation reaches 1 per μm at 3.00 eV, and at 3.23 eV all of them do, a spread of 0.23 eV. The first polarisation lies at 46° from c and the last at 40° from a, 88° apart.", "Up to 10 eV, the mean ε₂, smoothed by 0.1 eV, has a peak of 8.5 at 6.2 eV.", "Sunlight (AM1.5G) offers 4.0 mA/cm² above the band gap of 2.70 eV, of which a film 500 nm thick on a mirror, with no reflection at its front, absorbs 1.7 by direct transitions. With only the radiative loss of a perfect absorber with that gap, a film's efficiency would be 3.7%."]}, "run_times": {"this_property": ["HSE06 single point with band energies (16 atoms, 24 k-points, bands at 7 k-points): 52 s on 16 vCPUs (Intel Xeon).", "r²SCAN+rVV10 single point with independent-particle optics (16 atoms, 48 k-points, 157 bands, k·p interpolation between the k-points): 49 s on 16 vCPUs (Intel Xeon).", "r²SCAN+rVV10 single point with independent-particle optics (16 atoms, 48 k-points, 1 k-point for the optics, 38 empty bands): 32 s on 16 vCPUs (Intel Xeon).", "Together these used 35 vCPU-minutes."]}}